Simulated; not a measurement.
{"formula": "NaAlGe", "space_group": "P4/nmm", "property": "relaxed structure and ground state", "method": {"name": "rev-vdW-DF2", "program": "VASP 6.6.1", "in_general": "The crystal is relaxed with density functional theory in VASP, a plane-wave PAW code, using rev-vdW-DF2, a nonlocal van der Waals functional, with spin. DFT starts from a learned potential's guess (PET-MAD or PET-OMat) where that lies near the starting structure, and from the starting structure too where the guess goes far. A few collinear magnetic orders are tried wherever a moment survives, and the relaxation keeps the starting symmetry unless such an order lowers it. All this is at 0 K, for perfectly ordered crystals, without zero-point energy, spin–orbit coupling or a Hubbard U. VASP gives the energies, forces and stresses, and our own optimiser moves the atoms and the cell, with the stress corrected for the finite cutoff."}, "values": {"volume_Å3_per_atom": 21.31, "density_g_per_cm3": 3.19, "formation_energy_eV_per_atom": -0.216, "band_gap_eV": 0.0, "magnetic_order": "none"}, "structure": {"origin_choice": 2, "cell": {"a": 4.166, "c": 7.364}, "sites": [["Na", "2c", 0.25, 0.25, 0.3621], ["Al", "2a", 0.75, 0.25, 0], ["Ge", "2c", 0.25, 0.25, 0.7837]], "relaxed_in": "rev-vdW-DF2", "starting_structure": "a measured one from the Crystallography Open Database", "before_relaxation": {"space_group": "P4/nmm", "origin_choice": 2, "cell": {"a": 4.164, "c": 7.427}, "sites": [["Na", "2c", 0.25, 0.25, 0.382], ["Al", "2a", 0.75, 0.25, 0], ["Ge", "2c", 0.25, 0.25, 0.783]]}}, "measured": ["Measured at an unlisted temperature: a = 4.164 Å and c = 7.427 Å (Zeitschrift für Naturforschung B 34, 352, 1979; COD 7221266). The relaxed volume is 0.8% smaller. In the measured cell, the relaxed fractional coordinates put every atom within 0.15 Å of its measured place. One Na atom's 4 nearest Na in the measured crystal lie at a mean of 3.43 Å, and in the relaxed one the same atoms lie at a mean of 3.58 Å. One Na atom's 4 nearest Al in the measured crystal lie at a mean of 3.52 Å, and in the relaxed one the same atoms lie at a mean of 3.38 Å. Either the calculation or the measurement may be at fault, since published coordinates are often much less sure than the cell."], "notes_on_the_results": {"notes": ["Relaxed NaAlGe: space group P4/nmm, 6 atoms in the primitive cell, 21.31 Å³ per atom, 3.19 g/cm³", "Neighbours: Na has 5 Ge (1 at 3.10 and 4 at 3.14 Å), 4 Al at 3.38 Å and 4 Na at 3.58 Å. Al has 4 Ge at 2.62 Å, 4 Al at 2.95 Å and 4 Na at 3.38 Å. Ge has 4 Al at 2.62 Å and 5 Na (1 at 3.10 and 4 at 3.14 Å).", "DFT ends in this structure both from the starting structure and from a learned potential's guess.", "Formation energy: −0.216 eV per atom, from bcc Na (space group Im-3m), fcc Al (space group Fm-3m) and Ge (space group Fd-3m).", "Magnetism: no moments survive from a start with parallel spins.", "Band gap (rev-vdW-DF2): none, as the valence and conduction bands overlap, by at least 0.27 eV. The density of states at the Fermi level, averaged over about 0.1 eV, is 0.17 per eV per atom."]}, "run_times": {"this_calculation": ["VASP, rev-vdW-DF2 single point, 3 runs (6 atoms): from 14 s (36 k-points, spin-polarised, light settings) to 32 s (384 k-points) on 16 vCPUs (Intel Xeon), summing to 64 s.", "The learned potential PET-OMat, finite-difference Hessian to precondition DFT's relaxation, 3 runs (6 atoms): 9 to 10 s each on 4 vCPUs (Intel Xeon), summing to 29 s.", "VASP, rev-vdW-DF2 relaxation, 3 runs (6 atoms): from 50 s (75 k-points, 4 steps) to 1.7 min (384 k-points, 3 steps) on 16 vCPUs, summing to 3.7 min.", "VASP, rev-vdW-DF2 single point with band energies (6 atoms, 384 k-points, bands at 459 k-points): 2.1 min on 16 vCPUs (AMD EPYC).", "Together these used 1.9 vCPU-hours."]}}